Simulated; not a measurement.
{"formula": "Pr(SO4)(OH)", "space_group": "P2_1/c", "property": "relaxed structure and formation energy", "method": {"name": "r²SCAN", "program": "our DFT code", "known_error": "On compounds of trivalent lanthanides with 4f in the core in our tests, it missed measured volumes by 1.5% and five formation enthalpies by 0.1 eV per atom on average. Its competing phases and elements may have used one too. Put on one zero, their energies agreed within 0.13 meV per atom in nine of ten, but about one magnetic run in fifty ended in another state."}, "notes": ["The hull is built from a list of measured and predicted phases of these elements, in the same method. Most of those were relaxed by a learned potential and then loosely by DFT, which in a few left the potential's cell as it was.", "A label such as O1 counts that element's sites, in the structure's order.", "Our list of phases has no other structure of this formula, so none was compared.", "Pr is calculated as trivalent, with its 4f electrons held in the core, so their moment and levels are left out. Its PAW file is pslibrary's, regenerated with an added f projector that was set by agreement with VASP.", "Holding 4f in the core leaves false steps in formation energy from one lanthanide to the next. In our tests against measurement, and relative to La₂O₃, the sesquioxides in plain r²SCAN are bound too weakly by 0.4 eV for each Pr, 0.25 for Nd and 0.1 for Sm, and too strongly by up to 0.1 for Tb to Er and 0.2 for Tm. Gd's and Lu's, with 4f in the valence, are 0.15 and 0.2 too weak on that scale. The steps are smaller in alloys. The energy above the hull mostly cancels these steps. A frozen 4f shell overstates the lanthanides' contraction. In our r²SCAN tests against measured cells, insulators' volumes were typically 2% too large with Pr or Nd and 1 to 2% too small with Dy to Tm, against 0.5% too large with Y, La or Lu. Pr's filled 4f level can really lie above the anions' bands, and narrow the gap greatly. Pr₂O₃'s measured optical gap is 3.9 eV (quoted by Boust et al., arXiv:2110.00400), while in our test HSE06 gave 5.3 with Pr's 4f shell frozen.", "The gap in r²SCAN is usually too narrow, unless a real 4f level lies inside it."], "structure": {"cell": {"a": 4.52, "b": 12.578, "c": 7.092, "beta": 111.38}, "sites": [["Pr", "4e", 0.1636, 0.0653, 0.3017], ["H", "4e", 0.2096, 0.6542, -0.028], ["S", "4e", 0.4031, 0.1448, 0.8857], ["O", "4e", 0.198, 0.0688, 0.9482], ["O", "4e", 0.2254, 0.2438, 0.816], ["O", "4e", 0.2368, 0.586, 0.0402], ["O", "4e", 0.3055, 0.6653, 0.441], ["O", "4e", 0.4696, 0.0953, 0.7163]], "relaxed_in": "r²SCAN", "before_relaxation": {"source": "a measured one from the Crystallography Open Database", "space_group": "P2_1/c", "cell": {"a": 4.489, "b": 12.484, "c": 7.092, "beta": 111.1}, "sites": [["Pr", "4e", 0.159, 0.0649, 0.3012], ["H", "4e", 0.4054, 0.6193, 0.0488], ["S", "4e", 0.4022, 0.1455, 0.8885], ["O", "4e", 0.1961, 0.0702, 0.9518], ["O", "4e", 0.2294, 0.2449, 0.8202], ["O", "4e", 0.2355, 0.5859, 0.039], ["O", "4e", 0.3075, 0.6655, 0.4385], ["O", "4e", 0.4708, 0.0955, 0.7215]]}}, "values": {"formation_energy_eV_per_atom": -2.266, "energy_above_hull_meV_per_atom": 0, "band_gap_eV": 6.15, "gap_is_direct": false, "least_direct_gap_eV": 6.36, "density_g_per_cm3": 4.49, "volume_Å3_per_atom": 11.73, "magnetic_order_without_4f_moments": "none", "dimensions_of_bonding": 3, "is_polar": false, "nearest_neighbours_Å": {"H–O": 0.97, "S–O": 1.46, "Pr–O": 2.42}, "neighbours": {"Pr": "9 O at 2.42 to 2.78 Å [1 more O at 3.47 Å]", "H": "1 O at 0.97 Å, facing 1 O at 2.34 Å (O–H···O 156°)", "S": "4 O at 1.46 to 1.51 Å", "O1 and O5": "1 S at 1.48 to 1.51 Å and 2 Pr at 2.56 to 2.78 Å", "O2 and O4": "1 S at 1.46 to 1.47 Å and 1 Pr at 2.42 to 2.53 Å", "O3": "1 H at 0.97 Å and 3 Pr (1 at 2.47, 1 at 2.49 and 1 at 2.54 Å)"}, "shortest_distances_of_other_pairs_Å": {"Pr–Pr": 3.69}, "lowest_mixture_of_other_formulas": [{"formula": "Pr2(SO4)3", "space_group": "C2/c", "share_of_atoms": 0.531, "formation_energy_eV_per_atom": -2.301, "structure_is_from": "the Materials Project"}, {"formula": "Pr2O2(SO4)", "space_group": "C2/c", "share_of_atoms": 0.281, "formation_energy_eV_per_atom": -2.883, "structure_is_by_analogy": true}, {"formula": "H2O", "space_group": "Cmc2_1", "share_of_atoms": 0.188, "formation_energy_eV_per_atom": -1.045, "structure_is_from": "the Materials Project"}], "energy_above_that_mixture_meV_per_atom": -37}, "measured": ["Measured at 90 K: a = 4.493 Å, b = 12.492 Å, c = 7.066 Å and β = 111.27° (Zehnder et al., Inorganic Chemistry, 2011; COD 4324278). The relaxed volume is 1.6% larger. In the measured cell, the relaxed fractional coordinates put every atom but H within 0.02 Å of its measured place, and every H within 0.11 Å. A measured place of H is often rough, above all where it was found with X-rays, which hardly see H and put it too near the atom that it is bonded to.", "The calculation began from the structure of COD 2229150 (Wang and Cheng, Acta Crystallographica E, 2011, doi:10.1107/S1600536811000298).", "Measured: volume 11.55 Å³/atom (90 K, diffraction)."], "notes_on_the_results": {"notes": ["DFT reaches this structure both by itself and after a learned potential has taken the relaxation's first steps. No distortion of lower symmetry was looked for, except any that an order of spins or orbitals brings, so the crystal may be unstable against one.", "Through its 9 O, Pr shares a face with 1 Pr, edges with 2 Pr, and corners with 2 Pr and 6 S. Through its 4 O, S shares corners with 6 Pr.", "The formation energy is relative to double hcp Pr, H₂ molecules, orthorhombic S₈ and O₂ molecules.", "The relaxed crystal is itself among the listed phases, one from the Materials Project, and the Materials Project or the COD lists a sample in its space group.", "No moments survive from a start with parallel spins.", "The band gap is indirect, from the zone-boundary point k = (0.5, 0.5, −0.5) to Γ. The least direct gap lies at Γ. Here k is in the reciprocal axes of the conventional cell."]}, "run_times": {"relaxation_and_ground_state": ["The learned potential PET-OMat, first guess at the structure, which DFT may not use (32 atoms): 14 s on 4 vCPUs (AMD EPYC).", "Our DFT code, r²SCAN single point, 3 runs (32 atoms): from 13 s to 14 s (both of those: 24 k-points, spin-polarised) on 16 vCPUs (AMD EPYC), summing to 40 s.", "Our DFT code, r²SCAN relaxation, 2 runs (32 atoms, 24 k-points): 19 s (7 steps) and 21 s (10 steps) on 16 vCPUs (AMD EPYC).", "Our DFT code, r²SCAN single point with band energies, 3 runs (32 atoms, 24 k-points): from 9 s (bands at 10 k-points) to 18 s (bands at 79 k-points) on 16 vCPUs (AMD EPYC), summing to 38 s.", "Together these used 32 vCPU-minutes."]}}